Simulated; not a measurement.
{"formula": "Rb4US5", "space_group": "I4/m", "property": "refractive index and optical absorption", "method": {"name": "r²SCAN with spin–orbit coupling, by independent particles, with the shift that would give HSE06's gap without the coupling, and without excitons, local fields or phonons", "program": "dft", "known_error": "In our tests it missed 15 measured gaps of compounds of Tl, Pb or Bi by 0.4 eV on average, mostly too low, and eight refractive indices were 4% too high."}, "notes": ["Each transition is smeared by 0.1 eV, which limits how well an onset is placed.", "The remaining notes are on the crystal's structure and ground state.", "With spin–orbit coupling a gap in r²SCAN+rVV10 is usually too narrow, so it needn't be nearer the real one than the gap without."], "caution": "Some of these results are doubtful; see the notes after them.", "structure": {"cell": {"a": 12.161, "c": 5.176}, "sites": [["Rb", "8h", 0.2532, 0.3996, 0], ["U", "2a", 0, 0, 0], ["S", "2b", 0, 0, 0.5], ["S", "8h", -0.077, 0.8061, 0]], "relaxed_in": "r²SCAN+rVV10", "starting_structure": "a calculated one, made by putting other elements into a structure from the Materials Project or the Crystallography Open Database and relaxing it with the learned potential PET-OMat"}, "values": {"refractive_index_at_long_wavelengths": 2.0, "electronic_permittivity": 3.99, "refractive_index_at_589_nm": 2.49, "refractive_index_at_589_nm_by_polarisation": {"across c": 2.12, "along c": 3.11}, "birefringence_at_long_wavelengths": 0.083, "birefringence_at_589_nm": 0.993, "abbe_number": null, "onset_of_direct_absorption_at_1_per_μm_eV": 2.03, "onset_above_band_gap_eV": 0.25, "onset_of_direct_absorption_at_10_per_μm_eV": 2.17, "direct_absorption_at_589_nm_per_μm": 6.2, "efficiency_of_an_ideal_solar_cell_0.5_μm_thick_by_direct_absorption_percent": 18.9}, "ground_state": {"method": "r²SCAN+rVV10", "program": "dft", "energy_above_hull_meV_per_atom": 44, "magnetic_order": "none"}, "notes_on_the_results": {"notes": ["Every transition is moved up by 1.03 eV, which without the coupling would make the least direct gap 2.15 eV, as in HSE06. The coupling narrows r²SCAN's least direct gap by 0.13 eV, to 0.99 eV, which the shift makes 2.03 eV. It narrows r²SCAN's band gap by 0.24 eV, and the same change turns the 2.02 eV in HSE06 into 1.78 eV.", "The absorption at 589 nm is rough: near that height above the edge, a sum on this k-mesh without the coupling can give over three times the converged absorption. The absorption that is given below without the coupling is the converged one.", "Up to 9 eV, the mean ε₂, smoothed by 0.1 eV, has peaks of 2.4 at 2.3 eV, 2.4 at 3.6 eV, 3.0 at 5.0 eV and 5.8 at 5.7 eV.", "Light of 589 nm lies above the direct gap, so the index there is the real part of a complex one, which we haven't tested and which can change fast with the wavelength. The mean index doesn't rise from 656 nm to 486, where it is 2.30 and 2.02, so it has no Abbe number.", "Sunlight (AM1.5G) offers 20.2 mA/cm² above the band gap of 1.78 eV, of which a film 500 nm thick on a mirror, with no reflection at its front, absorbs 14.0 by direct transitions. With only the radiative loss of a perfect absorber with that gap, a film's efficiency would be 18.9%. That is as uncertain as the absorption near the edge.", "Without the coupling, by the same functional and shift, absorption would reach 1 per μm at 2.27 eV, which is 0.25 eV above its band gap of 2.02 eV; the index at 589 nm would be 2.32; a film's efficiency would be 15.3%.", "With an empty 5f shell, the real absorption can begin far under HSE06's gap. UO₃'s begins about 1 eV under it (Wei et al., Chem. Sci. 16, 6744, 2025), and uranyl salts absorb from 2.5 eV (Skrodzki et al., Sci. Rep. 8, 11629, 2018), though our HSE06 gives UO₂F₂ a gap of 5.0 eV. The shift exceeds the unshifted direct gap with the coupling, so the strength of the absorption near the edge is uncertain. r²SCAN misplaces the f levels of uranium, so the transitions from or to them are unreliable.", "HSE06's own gap with the coupling is 1.63 eV, where this spectrum takes 1.78.", "The remaining notes are on the crystal's structure and ground state.", "The crystal's relaxation moved far from the starting structure.", "At its size, the gap in r²SCAN+rVV10 is typically 20 to 40% too narrow, by our tests, and can be under half the real one."]}, "run_times": {"this_property": ["r²SCAN single point, 2 runs (10 atoms): 10 s (160 k-points) and 11 s (24 k-points) on 4 vCPUs.", "r²SCAN single point with band energies, 2 runs (10 atoms, 24 k-points): 9 s (bands at 25 k-points) and 10 s (bands at 37 k-points) on 4 vCPUs (AMD EPYC).", "HSE06 single point with band energies (10 atoms, 81 k-points, bands at 4 k-points): 2.1 min on 16 vCPUs (AMD EPYC).", "r²SCAN+SOC single point with band energies (10 atoms, 24 k-points, with a search for the band edges over many further k-points): 6 s on 16 vCPUs (AMD EPYC).", "r²SCAN+SOC single point with independent-particle optics (10 atoms, 81 k-points, 2,187-point k-mesh for the optics, 154 empty bands): 12 min on 32 vCPUs (AMD EPYC).", "r²SCAN single point with independent-particle optics (10 atoms, 81 k-points, 2,187-point k-mesh for the optics, 117 bands): 27 s on 16 vCPUs (AMD EPYC).", "r²SCAN single point with independent-particle optics (10 atoms, 48 k-points, 12-point k-mesh for the optics, 117 bands, k·p interpolation between the k-points): 80 s on 4 vCPUs (Intel Xeon).", "Together these used 7.3 vCPU-hours."]}}